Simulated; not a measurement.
{"material": "amorphous Al₄₂Ba₃₅Si₂₃ oxide", "family": "silicate glasses and oxynitrides", "design": {"base": "Al", "second": "Si", "second_percent": 23, "third": "Ba", "third_percent": 35, "fourth": null, "fourth_percent": 0, "nitrogen": 0}, "nominal_atomic_percent": {"Al": 17.21, "Ba": 14.34, "O": 59.02, "Si": 9.43}, "method": "One cell of this glass, which learned potentials quenched from the melt and DFT then relaxed. One cell's values scatter about the glass's. Springs kept the hot anions from pairing. So fast a quench leaves more disorder than a real glass has, and the composition may really crystallise or unmix. VASP then calculated the cells in r²SCAN+rVV10 at one k-point, without spin. A cell counts as relaxed if no force is over 0.15 eV/Å. A learned potential proposes how the ions follow a strain or a field, and directions in which it slides are pinned. That can leave one cell's modulus a fifth too high. The moduli are Voigt's averages, an upper bound. Neighbours are counted within 1.32 times the cation's usual distance to its three nearest anions, and their means are over the cations. The mean bond length averages each kind of bond's median. The formation energy is from the elements' crystals and molecules, whose runs had their own cutoff and k-meshes, with no correction. The electrons' responses are plain r²SCAN's. The spectrum is of independent electrons on a finer mesh, with the empty bands raised by HSE06's shift. Tauc's line is fitted where α is 30,000 to 200,000 per cm, and no gap is given where it ends well below the cells' lowest transitions. The index is at 633 nm, from ε∞ in a finite field, with that spectrum's dispersion.", "check_against_measurements": {"summary": "Against measurements on dense films and bulk glasses of oxides and oxynitrides, this method's mean error, and its root-mean-square error in a change, were: density 1% low and 5% (45 cases); Young's modulus 18% low and 21% (29 cases); index 1% high and 3% (34 cases); dielectric constant κ 3% low and 37% (76 cases); Tauc gap 13% low and 23% (31 cases, and 1 with no value). Over amorphous materials of all sorts, they were 1% high and 2% for 50 bond lengths, and 1% high and 13% for 53 coordination numbers. No formation energy or thermal conductivity was compared.", "properties": {"density": {"bar": "met", "least_change_taken_as_resolved": "12%"}, "Young's modulus": {"bar": "missed, with an error in a change of 21% (23% among films), against a bar of 11% and 64% for predicting no change", "least_change_taken_as_resolved": "26%"}, "refractive index": {"bar": "missed, with an error in a change of 4.1% among films, against a bar of 3.5% and 19% for predicting no change", "least_change_taken_as_resolved": "7%"}, "dielectric constant κ": {"bar": "missed, with an error in a change of 37% (45% among films), against a bar of 15% and 90% for predicting no change", "least_change_taken_as_resolved": "45%"}, "Tauc gap": {"bar": "missed, with an error in a change of 23%, against a bar of 9% and 39% for predicting no change", "least_change_taken_as_resolved": "26%"}, "mean bond length": {"bar": "missed, with an error in a change of 2.7% among films, against a bar of 2% and 22% for predicting no change", "least_change_taken_as_resolved": "4%"}, "mean coordination number": {"bar": "missed, with an error in a change of 13% (15% among films), against a bar of 10% and 69% for predicting no change", "least_change_taken_as_resolved": "17%"}}}, "atoms_in_the_cell": {"Al": 18, "Ba": 14, "O": 59, "Si": 9}, "density_g_per_cm3": 4.042, "mean_coordination": 5.293, "mean_bond_length_angstrom": 2.255, "formation_energy_ev_per_atom": -3.225, "static_dielectric_constant": 11.737, "refractive_index": 1.698, "tauc_gap_ev": 5.714, "electronic_dielectric_constant": 2.829, "hse06_gap_between_levels_at_gamma_ev": 5.367, "failures": ["It gave no elastic constants. They came out unstable, which this method's noise can cause."], "structure_from_the_learned_potential": {"cubic_cell_side_angstrom": 11.444, "positions_angstrom": {"Al": [[11.163, 5.519, 9.538], [3.592, 4.867, 0.802], [10.618, 9.826, 0.625], [6.741, 9.076, 10.643], [1.172, 0.99, 6.955], [9.525, 0.008, 6.57], [2.48, 5.016, 3.651], [0.624, 3.812, 7.276], [1.987, 10.364, 1.378], [10.286, 2.007, 5.031], [6.536, 3.923, 1.932], [0.663, 3.763, 1.555], [2.791, 5.863, 8.241], [10.955, 4.386, 4.322], [3.207, 3.297, 6.047], [9.411, 4.559, 0.472], [10.619, 6.396, 6.574], [9.045, 7.516, 10.902]], "Ba": [[11.135, 9.778, 4.159], [9.153, 2.779, 8.643], [7.691, 0.893, 1.274], [2.094, 1.623, 10.156], [6.047, 0.692, 8.388], [0.363, 9.101, 8.784], [3.649, 1.47, 3.269], [6.58, 5.393, 10.179], [7.143, 3.22, 4.982], [5.617, 6.405, 5.652], [3.82, 9.851, 7.09], [1.101, 7.087, 0.97], [5.413, 7.431, 2.003], [8.809, 6.892, 2.953]], "O": [[9.559, 3.375, 4.051], [3.528, 3.908, 4.443], [10.83, 4.955, 1.452], [4.415, 5.106, 8.574], [2.238, 4.443, 7.017], [4.038, 2.438, 8.952], [5.222, 4.287, 0.808], [10.154, 11.344, 1.341], [9.628, 11.085, 8.254], [10.395, 5.939, 4.914], [1.146, 0.092, 2.405], [7.535, 5.838, 7.407], [8.517, 0.854, 10.27], [8.579, 6.086, 0.376], [3.209, 5.748, 2.271], [5.77, 10.231, 0.256], [3.35, 11.326, 0.769], [8.891, 10.101, 5.674], [2.176, 3.829, 0.652], [8.015, 3.552, 0.922], [4.887, 3.351, 6.626], [9.787, 9.788, 10.498], [1.437, 5.418, 9.334], [9.602, 7.589, 7.286], [10.533, 8.545, 1.798], [10.178, 4.284, 10.336], [8.062, 7.514, 9.405], [1.717, 11.083, 7.891], [6.493, 3.296, 8.666], [6.203, 2.39, 2.774], [11.419, 3.308, 5.698], [7.122, 8.398, 7.017], [3.485, 8.931, 11.364], [2.463, 1.727, 5.986], [7.206, 8.496, 4.419], [11.162, 0.476, 6.001], [3.231, 6.888, 6.679], [10.707, 7.069, 10.302], [3.615, 10.672, 4.296], [0.87, 9.864, 0.134], [10.811, 5.042, 7.752], [0.008, 2.183, 1.263], [6.713, 5.258, 3.113], [4.167, 10.924, 9.665], [0.546, 2.275, 8.103], [2.33, 9.08, 2.544], [10.48, 0.985, 3.583], [3.749, 6.339, 11.245], [4.279, 8.053, 4.102], [2.972, 7.619, 9.064], [8.891, 1.597, 6.145], [1.718, 6.309, 4.502], [2.046, 8.812, 5.185], [0.981, 4.092, 3.279], [5.48, 7.945, 10.097], [0.675, 7.313, 6.728], [6.3, 10.645, 6.133], [7.848, 8.507, 0.405], [7.394, 10.154, 9.428]], "Si": [[4.932, 3.573, 8.26], [11.176, 0.878, 2.142], [3.904, 7.677, 10.358], [1.961, 7.248, 5.751], [4.247, 10.422, 11.172], [7.332, 9.469, 5.718], [8.844, 10.847, 9.659], [8.084, 7.301, 7.78], [3.172, 9.191, 3.959]]}}, "structure_relaxed_by_dft": {"cubic_cell_side_angstrom": 11.399, "positions_angstrom": {"Al": [[11.127, 5.473, 9.513], [3.603, 4.84, 0.798], [10.588, 9.775, 0.606], [6.733, 9.01, 10.521], [1.19, 0.98, 6.905], [9.506, 0.021, 6.559], [2.487, 5.03, 3.622], [0.617, 3.792, 7.253], [1.99, 10.327, 1.383], [10.245, 2.013, 5.011], [6.511, 3.879, 1.957], [0.666, 3.742, 1.555], [2.765, 5.84, 8.215], [10.924, 4.382, 4.284], [3.2, 3.313, 6.016], [9.383, 4.504, 0.499], [10.551, 6.365, 6.56], [9.005, 7.473, 10.836]], "Ba": [[11.051, 9.717, 4.135], [9.114, 2.749, 8.652], [7.613, 0.798, 1.363], [2.069, 1.589, 10.125], [6.011, 0.706, 8.346], [0.375, 9.081, 8.738], [3.615, 1.508, 3.26], [6.521, 5.374, 10.195], [7.132, 3.23, 5.016], [5.552, 6.308, 5.607], [3.845, 9.765, 7.069], [1.121, 7.059, 0.914], [5.419, 7.535, 2.037], [8.781, 6.828, 2.909]], "O": [[9.519, 3.377, 4.025], [3.567, 3.976, 4.444], [10.779, 4.937, 1.506], [4.404, 5.113, 8.521], [2.221, 4.448, 6.985], [4.011, 2.446, 8.933], [5.199, 4.186, 0.817], [10.103, 11.271, 1.344], [9.625, 11.104, 8.253], [10.352, 5.928, 4.889], [1.133, 0.091, 2.4], [7.521, 5.791, 7.337], [8.46, 0.833, 10.296], [8.561, 6.033, 0.346], [3.204, 5.766, 2.236], [5.78, 10.173, 0.218], [3.371, 11.275, 0.797], [8.856, 10.07, 5.673], [2.174, 3.816, 0.655], [7.991, 3.506, 0.958], [4.874, 3.333, 6.61], [9.741, 9.723, 10.453], [1.441, 5.357, 9.323], [9.547, 7.586, 7.246], [10.503, 8.481, 1.762], [10.186, 4.228, 10.337], [7.989, 7.498, 9.347], [1.746, 11.033, 7.838], [6.474, 3.298, 8.659], [6.18, 2.363, 2.832], [11.372, 3.31, 5.671], [7.053, 8.333, 6.908], [3.501, 8.874, 11.346], [2.453, 1.75, 5.927], [7.182, 8.556, 4.295], [11.131, 0.471, 5.962], [3.214, 6.89, 6.674], [10.66, 7.035, 10.234], [3.588, 10.656, 4.279], [0.884, 9.846, 0.118], [10.753, 5.014, 7.74], [11.394, 2.173, 1.243], [6.665, 5.252, 3.1], [4.132, 10.886, 9.629], [0.549, 2.249, 8.064], [2.321, 9.032, 2.539], [10.41, 0.984, 3.569], [3.835, 6.286, 11.175], [4.243, 8.036, 4.159], [2.883, 7.581, 9.063], [8.86, 1.605, 6.139], [1.704, 6.3, 4.482], [2.0, 8.803, 5.186], [1.015, 4.053, 3.275], [5.436, 7.95, 9.935], [0.659, 7.262, 6.728], [6.268, 10.629, 6.091], [7.793, 8.442, 0.378], [7.378, 10.11, 9.322]], "Si": [[4.914, 3.575, 8.241], [11.116, 0.873, 2.133], [3.892, 7.639, 10.301], [1.939, 7.232, 5.743], [4.246, 10.375, 11.131], [7.293, 9.453, 5.651], [8.811, 10.81, 9.632], [8.025, 7.272, 7.718], [3.134, 9.173, 3.968]]}}, "run_times": ["melt and quench on the learned potential PET-MAD-S 1.6 (with VASP's single points, to correct its pressure), 6 runs (98 to 105 atoms): 4,172 to 11,579 s each on 4 vCPUs (AMD EPYC, Intel Xeon).", "r²SCAN+rVV10 relaxation in VASP, 6 runs (98 to 105 atoms): 538 to 1,623 s each on 16 vCPUs (AMD EPYC, Intel Xeon).", "r²SCAN response to a field in VASP, 4 runs (98 to 105 atoms): 1,173 to 1,836 s each on 16 vCPUs (AMD EPYC).", "r²SCAN+rVV10 force constants in VASP, 4 runs (98 to 105 atoms): 520 to 1,247 s each on 16 vCPUs (AMD EPYC, Intel Xeon).", "r²SCAN+rVV10 elastic constants in VASP, 5 runs (98 to 105 atoms): 836 to 1,800 s each on 16 vCPUs (AMD EPYC, Intel Xeon).", "HSE06 levels in VASP, 4 runs (98 to 105 atoms): 184 to 355 s each on 16 vCPUs (AMD EPYC, Intel Xeon).", "r²SCAN optical spectrum in VASP, 4 runs (98 to 105 atoms): 561 to 1,438 s each on 16 vCPUs (AMD EPYC, Intel Xeon).", "r²SCAN+rVV10 elastic constants in VASP, with no result: 815 s on 16 vCPUs (Intel Xeon)."]}